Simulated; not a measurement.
{"formula": "ScRh3", "space_group": "Pm-3m", "property": "relaxed structure and ground state", "method": {"name": "optB88-vdW", "program": "VASP 6.6.1", "in_general": "The crystal is relaxed with density functional theory in VASP, a plane-wave PAW code, using optB88-vdW, a nonlocal van der Waals functional, with spin. DFT starts from a learned potential's guess (PET-MAD or PET-OMat) where that lies near the starting structure, and from the starting structure too where the guess goes far. A few collinear magnetic orders are tried wherever a moment survives, and the relaxation keeps the starting symmetry unless such an order lowers it. All this is at 0 K, for perfectly ordered crystals, without zero-point energy, spin–orbit coupling or a Hubbard U. VASP gives the energies, forces and stresses, and our own optimiser moves the atoms and the cell, with the stress corrected for the finite cutoff."}, "values": {"volume_Å3_per_atom": 15.06, "density_g_per_cm3": 9.75, "formation_energy_eV_per_atom": -0.659, "band_gap_eV": 0.0, "magnetic_order": "none"}, "structure": {"cell": {"a": 3.92}, "sites": [["Sc", "1a", 0, 0, 0], ["Rh", "3c", 0, 0.5, 0.5]], "relaxed_in": "optB88-vdW", "starting_structure": "a measured one from the Crystallography Open Database", "before_relaxation": {"space_group": "Pm-3m", "cell": {"a": 3.9}, "sites": [["Sc", "1a", 0, 0, 0], ["Rh", "3c", 0, 0.5, 0.5]]}}, "measured": ["Measured at an unlisted temperature: a = 3.900 Å (Dwight et al., Acta Crystallographica 14, 75, 1961; COD 2310176). The relaxed volume is 1.6% larger."], "notes_on_the_results": {"notes": ["Relaxed ScRh₃: space group Pm-3m, 4 atoms in the primitive cell, 15.06 Å³ per atom, 9.75 g/cm³", "Neighbours: Sc has 12 Rh at 2.77 Å [cuboctahedron]. Rh has 4 Sc at 2.77 Å and 8 Rh at 2.77 Å [cuboctahedron]. The shortest Sc–Sc distance is 3.92 Å.", "Formation energy: −0.659 eV per atom, from hcp Sc (space group P6_3/mmc) and fcc Rh (space group Fm-3m).", "Magnetism: no moments. No lower state came from starting with parallel spins.", "Band gap (optB88-vdW): none, so it is a metal. The density of states at the Fermi level, averaged over about 0.1 eV, is 0.94 per eV per atom."]}, "run_times": {"this_calculation": ["VASP, optB88-vdW single point, 3 runs (4 atoms, light settings): from 20 s (5×5×5 k-mesh, spin-polarised) to 27 s (500 k-points, spin-polarised) on 16 vCPUs, summing to 72 s.", "The learned potential PET-OMat, finite-difference Hessian to precondition DFT's relaxation, 2 runs (4 atoms): 15 to 19 s each on 4 vCPUs (AMD EPYC).", "VASP, optB88-vdW relaxation, 2 runs (4 atoms, 3 steps): 58 s (500 k-points) and 2.5 min (2,048 k-points) on 16 vCPUs (AMD EPYC).", "VASP, optB88-vdW single point with band energies (4 atoms, 686 k-points, bands at 85 k-points): 39 s on 16 vCPUs (AMD EPYC).", "Together these used 87 vCPU-minutes."]}}